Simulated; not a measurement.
{"formula": "Ca2Cu3Al", "space_group": "P6_3/mmc", "property": "orbital make-up of the electronic states", "method": {"name": "r²SCAN, with Löwdin's projections of the states", "program": "our DFT code", "known_error": "In our tests on 61 crystals, our DFT code and VASP agreed within 0.05 eV on a centre and 1 point on a share nine times in ten, but another choice of orbitals often changes a share by 10 to 60% of itself, and typically moves a centre by 0.1 eV, or by 0.3 for an early metal's d and 0.7 for a metal's p."}, "notes": ["Our DFT code projects the states on free atoms' orbitals, made orthogonal by Löwdin's method, and our own script averages over energy, so counts and shares are approximate.", "A shell's centre is the mean energy of the middle 80% of its filled states, over all its element's atoms, and its marks are the means around their 10% and 90% points. Its count includes its share of the bonds, so a formally empty shell has one too.", "Energies are from the Fermi level, and states are counted down to −12 eV, or −17 for Al 3p. A shell may have gaps between its marks, so its centre is a mean and needn't be a level. Weight in a distant band can pull a mark far out, and the centre too.", "Densities of states are of both spins, and are converged to about 5%, except beside narrow peaks and in dips. Those at the Fermi level are averaged over about 0.1 eV, so beside a steep edge they take in its tail.", "The rest of the states lies in shells that aren't named, such as most elements' outer s, or in no orbital, as between the atoms. Most metals' empty p shells aren't projected on, so their neighbours' counts and shares take in part of that weight.", "The empty d shell of Ca is projected on for the shares, and not for the counts.", "The d shell of Ca is wide enough to take in part of the neighbours' states, so its weight at the Fermi level can be too high."], "structure": {"cell": {"a": 5.453, "c": 8.413}, "sites": [["Ca", "4f", "1/3", "2/3", 0.058], ["Cu", "6h", 0.8353, 0.6706, 0.25], ["Al", "2a", 0, 0, 0]], "relaxed_in": "r²SCAN", "starting_structure": "a calculated one from the Alexandria database"}, "values": {"filled_shells": {"Cu 3d": {"electrons_per_atom": 9.8, "centre_eV": -3.0, "lower_mark_eV": -3.7, "upper_mark_eV": -2.3}, "Al 3p": {"electrons_per_atom": 3.3, "centre_eV": -2.16, "lower_mark_eV": -5.0, "upper_mark_eV": -0.3}}, "states_at_the_fermi_level_per_eV_per_atom": 0.47, "mean_states_per_eV_per_atom_in_ranges_from_the_fermi_level": {"−1.5 to 0 eV": 0.48, "−0.3 to 0 eV": 0.49, "0 to 0.3 eV": 0.41, "0 to 1.5 eV": 0.42}, "shares_at_the_fermi_level_percent": {"Ca 3d": 35, "Al 3p": 29, "Cu 3d": 11, "the rest": 26}, "states_at_the_fermi_level_per_eV_per_atom_of_its_element": {"Ca 3d": 0.49, "Cu 3d": 0.1, "Al 3p": 0.81}}, "ground_state": {"method": "r²SCAN", "program": "our DFT code", "energy_above_hull_meV_per_atom": 42, "magnetic_order": "none"}, "notes_on_the_results": {"notes": ["Within 1.5 eV of the Fermi level the density of states, per eV and atom and averaged over about 0.1 eV, is highest (0.64) at −0.80 eV. Within 1.5 eV of the Fermi level it is lowest (0.35) at +1.10 eV."]}, "run_times": {"this_property": ["Our DFT code, r²SCAN single point with density of states, 2 runs (12 atoms, 320 k-points, 1,568-point k-mesh for the density of states): 14 to 15 s each on 16 vCPUs (AMD EPYC).", "Of these, the runs added for the analysis of the shells (methods run: r²SCAN) used 4.0 vCPU-minutes.", "Of these, the runs added for the analysis of the Fermi level (methods run: r²SCAN) used 3.7 vCPU-minutes.", "A calculation may also rest on runs that weren't added for it."]}}